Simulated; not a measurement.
{"formula": "FrAlS3", "space_group": "P2_1/c", "property": "electric field gradients and quadrupole couplings", "method": {"name": "r²SCAN+rVV10", "program": "dft", "known_error": "In our tests on 74 crystals, 83 quadrupole couplings of various elements lay typically 10% from the measured ones, and within 25% four times in five, though small ones can be far off."}, "notes": ["The gradients are for atoms at rest. Vzz is the tensor's principal value of largest size. A coupling is the size of eQVzz/h, for the isotope's tabulated quadrupole moment Q (Stone, IAEA, INDC(NDS)-0833, 2021). A site's number counts its element's sites in the structure's order.", "We haven't compared a gradient at Fr with measurement, so the known error doesn't cover it.", "The values leave out spin–orbit coupling.", "The remaining notes are on the crystal's structure and ground state.", "Nearly all the compounds of Fr from which the hull is built are copies of like elements' compounds, so a missing competing phase is likelier than usual.", "The gap in r²SCAN+rVV10 is typically 20 to 30% too narrow, by our tests."], "structure": {"cell": {"a": 7.596, "b": 12.637, "c": 6.278, "beta": 107.39}, "sites": [["Fr", "4e", 0.243, 0.083, 0.2085], ["Al", "4e", 0.3101, 0.7305, 0.3685], ["S", "4e", 0.057, 0.6756, 0.8811], ["S", "4e", 0.2043, 0.5848, 0.1598], ["S", "4e", 0.4801, 0.6734, 0.7035]], "relaxed_in": "r²SCAN+rVV10", "starting_structure": "a guess, made by putting other elements into another crystal's structure, with its cell estimated from like compounds, by learned potentials and a fit to DFT's volumes"}, "values": {"sites": {"Fr": {"Vzz_1e21_V_per_m2": -8.84, "asymmetry": 0.74}, "Al": {"Vzz_1e21_V_per_m2": 0.86, "asymmetry": 0.76, "Vzz_axis": "at 73° to its shortest bond (to S)", "isotope": "27Al", "quadrupole_coupling_size_MHz": 3.05, "highest_NQR_line_MHz": 0.839}, "S1": {"Vzz_1e21_V_per_m2": 26.2, "asymmetry": 0.42, "isotope": "33S", "quadrupole_coupling_size_MHz": 43.9, "highest_NQR_line_MHz": 22.6}, "S2": {"Vzz_1e21_V_per_m2": 26.3, "asymmetry": 0.35, "isotope": "33S", "quadrupole_coupling_size_MHz": 44.2, "highest_NQR_line_MHz": 22.5}, "S3": {"Vzz_1e21_V_per_m2": -6.9, "asymmetry": 0.16, "isotope": "33S", "quadrupole_coupling_size_MHz": 11.6, "highest_NQR_line_MHz": 5.81}}}, "ground_state": {"method": "r²SCAN+rVV10", "program": "dft", "energy_above_hull_meV_per_atom": 19, "magnetic_order": "none"}, "notes_on_the_results": {"notes": ["By Löwdin's projections, Al's p orbital along the axis of Vzz holds 0.52 electrons, and the two across it 0.57 each on average. These counts move charge from anions to cations, so they compare only between sites with like neighbours, and to about 0.03 electron. In our tests an imbalance of under 0.2 electron followed the gradient poorly."]}, "run_times": {"this_property": ["r²SCAN+rVV10 single point with electric field gradients (20 atoms, 90 k-points): 18 s on 16 vCPUs (Intel Xeon).", "r²SCAN+rVV10 single point (20 atoms, 90 k-points): 31 s on 16 vCPUs (Intel Xeon).", "Together these used 13 vCPU-minutes."]}}